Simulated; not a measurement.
{"material": "A free film of monoclinic (P2₁/c) HfO2 with (-111) faces, 6 layers of cations thick, at its crystal's own lattice, bare, doped with 1 × (1 La for Hf and 1 F for O) in the cell", "series": ["A free film of monoclinic (P2₁/c) HfO2 with (-111) faces, 6 layers of cations thick, at its crystal's own lattice, bare, doped with 1 × (a dopant's neutral group) in the cell. What changes is the dopant.", "A free film of a compound in the phase monoclinic (P2₁/c) with (-111) faces, 6 layers of cations thick, at its crystal's own lattice, bare, doped with 1 × (1 La for the host's cation and 1 F for O) in the cell. What changes is the compound.", "A free film of HfO2, 6 layers of cations thick, with 4 in each, at its crystal's own lattice, doped with 1 × (1 La for Hf and 1 F for O) in the cell. What changes is the phase and its face."], "method": "Plane-wave PAW DFT in VASP 6.6.1, with static nuclei and a 600 eV cutoff, on a neutral periodic film of Hf23LaO47F with 14 Å of vacuum and a dipole correction. It was cut from the crystal's r²SCAN+rVV10 structure (indexed on a cell of 5.087, 5.183 and 5.249 Å at 90.0°, 99.3° and 90.0°), with a face of 6.693 × 7.262 Å at 63.7°. Energies are on a 1×2 k-mesh that is shifted off Γ. Levels are on a 2×2 one with Γ, which can miss a band's edge, and so are HSE06's energies, as differences from r²SCAN+rVV10's. One-shot HSE06 is HSE06's energy and levels on r²SCAN+rVV10's orbitals, without self-consistency. There is no vibrational energy, substrate or electrode. The cell has 24 cation sites, 4 in each layer, so the dopants aren't dilute. At each depth the learned potential PET-MAD, with an electrostatic term of ours, searched their sites and surroundings, from the undoped film's r²SCAN+rVV10 structure. The dopants stay in the named layers of cations, or for an anion beside them, and anything that only balances their charge may lie about a layer further. The middle is only 2 layers under a face's, so it isn't the bulk. It is both central layers, which dopants may share, so the sign of the vacuum's step there can depend on which the search took. r²SCAN+rVV10 relaxed the lowest few, with every atom free and steps from PET-MAD, and the other functionals' values are single points on the lowest that keeps the phase, or failing that the lowest. For the solution energy the undoped film takes up 1 cation of hexagonal La2O3 and 1 HF and gives off 1 cation of monoclinic HfO2 and 0.5 H2O, with molecules as free ones at 0 K. By our own mark, a doped film keeps its phase if the bonds of the half of its cations that lie furthest from the dopants are, as vectors, within 0.16 Å of the undoped film's on average.", "known_errors": ["r²SCAN+rVV10's segregation energies, against 4 estimated from annealed surfaces (Y in ZrO2 and Al2O3, Ca in MgO and Mg in Al2O3): 143% off on average (our mark is 50%), and 3 are too large in size; 4 of 4 have the right sign. This missed our marks. Their trends across dopants, and the solution energies, are unchecked.", "The crystals' ionisation energies in HSE06, one-shot or self-consistent, against 9 from photoemission on oxides and GaN: 7% off on average (our mark is 10%), and 3 are too large in size; the changes between them are 71% off (mark 50%), and 24 of 27 go the right way. This missed our marks.", "A search with twice the effort, from another seed, found a lower form, by over 0.05 eV a cell, in 3 of 35 of the dopants' depths that keep their phase. The largest gain was 1.05 eV a cell, or 70% of their mean solution energy.", "In PBEsol, Quantum ESPRESSO's energies for each area differ from VASP's by 1.1% on average, in 82 of our bare films.", "On average over the 348 of our bare HfO2 films that had both, one-shot HSE06 differs from self-consistent HSE06 by 0.3% in the energy for each area, +0.05 eV (+0.6%) in the ionisation energy and +0.13 eV (+2.5%) in the gap.", "Another code, our DFT code, with its own PAW files, puts the polar, antipolar and tetragonal crystals' r²SCAN+rVV10 energies over the monoclinic's within 2.1 meV per cation of VASP's, and within 3.5%.", "A dopant's own empty level may be further off. One-shot gaps are wider than self-consistent ones by 10% in TiO2, 32% in CeO2, and within 5% of them in our other compounds that had both.", "A doped film often has several nearly tied forms, and which is lowest can change the vacuum's step by 1 eV, or as much as its whole size."], "thickness_at_the_crystal's_density_nm": 1.88, "segregation_energy_eV_per_La": {"about": "The film's energy with the dopants there, over that with them in its middle.", "in the top layer": {"r²SCAN+rVV10": -2.795, "r²SCAN": -2.786, "PBEsol": -2.548, "LDA": -2.567, "one-shot HSE06": -2.792, "methods_agree_on_the_sign": "yes"}, "in the second layer": {"r²SCAN+rVV10": -0.105, "r²SCAN": -0.156, "PBEsol": -0.11, "LDA": -0.067, "one-shot HSE06": -0.211, "methods_agree_on_the_sign": "yes"}}, "about_the_edges": "Against the vacuum beside each face. The film's own edges are its last filled and first empty levels, wherever in the film they lie.", "the_undoped_film's_own_edges_eV": {"r²SCAN+rVV10": {"top": {"ionisation_energy": 6.85, "electron_affinity": 2.66}, "bottom": {"ionisation_energy": 6.85, "electron_affinity": 2.66}, "gap": 4.19}, "one-shot HSE06": {"top": {"ionisation_energy": 7.6, "electron_affinity": 2.2}, "bottom": {"ionisation_energy": 7.6, "electron_affinity": 2.19}, "gap": 5.4}}, "about_the_sites": "Coordinations are Hoppe's effective ones, with their weighted bond lengths, and charges are Bader's.", "with_the_dopants": {"in the top layer": {"search": "PET-MAD relaxed 608 starts, of which 0 left the phase, and r²SCAN+rVV10 relaxed 2. Of PET-MAD's starts, 1 came from the forms that like dopants or hosts take. The others ended +0.11 eV from this one.", "r²SCAN+rVV10_change_in_the_bonds_far_from_them_A": 0.01, "that_change_in_each_layer_from_the_top_A": [0.3, 0.07, 0.02, 0.01, 0.01, 0.01], "solution_energy_eV_per_La": {"r²SCAN+rVV10": -2.507, "r²SCAN": -2.445, "PBEsol": -2.259, "LDA": -2.529, "one-shot HSE06": -2.39, "methods_agree_on_the_sign": "yes"}, "change_from_the_undoped_film_in_the_top's_vacuum_over_the_bottom's_eV": {"r²SCAN+rVV10": -0.99, "r²SCAN": -0.99, "PBEsol": -0.95, "LDA": -0.95}, "the_film's_own_edges_eV": {"r²SCAN+rVV10": {"top": {"ionisation_energy": 5.85, "electron_affinity": 1.69}, "bottom": {"ionisation_energy": 6.84, "electron_affinity": 2.69}, "gap": 4.16}, "one-shot HSE06": {"top": {"ionisation_energy": 6.61, "electron_affinity": 1.22}, "bottom": {"ionisation_energy": 7.6, "electron_affinity": 2.22}, "gap": 5.38}}, "r²SCAN+rVV10_sites": [{"what": "La", "depth_under_the_top_layer_A": -0.44, "coordination": 5.9, "bond_A": 2.39, "bader_charge_e": 2.18}, {"what": "F", "depth_under_the_top_layer_A": -1.21, "distances_to_those_before_A": [3.56], "as": "1 F on 2 cations at 2.17 Å, -0.78 e"}]}, "in the second layer": {"search": "PET-MAD relaxed 584 starts, of which 0 left the phase, and r²SCAN+rVV10 relaxed 3. Of PET-MAD's starts, 2 came from the forms that like dopants or hosts take. The others ended +0.05 and +0.19 eV from this one.", "r²SCAN+rVV10_change_in_the_bonds_far_from_them_A": 0.02, "that_change_in_each_layer_from_the_top_A": [0.09, 0.26, 0.1, 0.03, 0.01, 0.01], "solution_energy_eV_per_La": {"r²SCAN+rVV10": 0.183, "r²SCAN": 0.185, "PBEsol": 0.179, "LDA": -0.029, "one-shot HSE06": 0.191, "methods_agree_on_the_sign": "too close to tell"}, "change_from_the_undoped_film_in_the_top's_vacuum_over_the_bottom's_eV": {"r²SCAN+rVV10": 0.48, "r²SCAN": 0.48, "PBEsol": 0.44, "LDA": 0.44}, "the_film's_own_edges_eV": {"r²SCAN+rVV10": {"top": {"ionisation_energy": 7.03, "electron_affinity": 3.09}, "bottom": {"ionisation_energy": 6.56, "electron_affinity": 2.61}, "gap": 3.95}, "one-shot HSE06": {"top": {"ionisation_energy": 7.78, "electron_affinity": 2.62}, "bottom": {"ionisation_energy": 7.3, "electron_affinity": 2.14}, "gap": 5.16}}, "r²SCAN+rVV10_sites": [{"what": "La", "depth_under_the_top_layer_A": 3.32, "coordination": 6.7, "bond_A": 2.36, "bader_charge_e": 2.14}, {"what": "F", "depth_under_the_top_layer_A": 5.37, "distances_to_those_before_A": [3.6], "as": "1 F on 3 cations at 2.25 Å, -0.78 e"}]}, "in the middle": {"search": "PET-MAD relaxed 641 starts, of which 0 left the phase, and r²SCAN+rVV10 relaxed 3. Of PET-MAD's starts, 2 came from the forms that like dopants or hosts take. The others ended +0.03 and +0.05 eV from this one.", "r²SCAN+rVV10_change_in_the_bonds_far_from_them_A": 0.03, "that_change_in_each_layer_from_the_top_A": [0.02, 0.09, 0.24, 0.1, 0.03, 0.01], "solution_energy_eV_per_La": {"r²SCAN+rVV10": 0.288, "r²SCAN": 0.341, "PBEsol": 0.289, "LDA": 0.038, "one-shot HSE06": 0.402, "methods_agree_on_the_sign": "yes"}, "change_from_the_undoped_film_in_the_top's_vacuum_over_the_bottom's_eV": {"r²SCAN+rVV10": 0.43, "r²SCAN": 0.43, "PBEsol": 0.38, "LDA": 0.38}, "the_film's_own_edges_eV": {"r²SCAN+rVV10": {"top": {"ionisation_energy": 6.81, "electron_affinity": 3.04}, "bottom": {"ionisation_energy": 6.38, "electron_affinity": 2.61}, "gap": 3.78}, "one-shot HSE06": {"top": {"ionisation_energy": 7.57, "electron_affinity": 2.57}, "bottom": {"ionisation_energy": 7.14, "electron_affinity": 2.14}, "gap": 5.0}}, "r²SCAN+rVV10_sites": [{"what": "La", "depth_under_the_top_layer_A": 6.19, "coordination": 6.8, "bond_A": 2.344, "bader_charge_e": 2.15}, {"what": "F", "depth_under_the_top_layer_A": 8.45, "distances_to_those_before_A": [2.41], "as": "1 F on 3 cations at 2.23 Å, -0.78 e"}]}}, "r²SCAN+rVV10_structure_with_the_dopants_in_the_top_layer": {"cell_A": [[6.693, 0.0, 0.0], [3.221, 6.509, 0.0], [0.0, 0.0, 32.2]], "fractional_positions": {"F": "0.4829 0.8286 0.7832", "O": "0.3190 0.5200 0.7726; 0.8701 0.9383 0.7720; 0.1162 0.1400 0.7571; 0.8413 0.5382 0.7518; 0.4917 0.1567 0.7233; 0.0535 0.6997 0.7115; 0.4270 0.7871 0.7067; 0.7958 0.2259 0.6850; 0.1497 0.3469 0.6734; 0.7085 0.8655 0.6664; 0.3927 0.5134 0.6504; 0.1188 0.8915 0.6388; 0.7997 0.5389 0.6248; 0.3584 0.0645 0.6197; 0.7191 0.1808 0.6074; 0.0987 0.5899 0.5852; 0.4562 0.7127 0.5748; 0.0143 0.2379 0.5684; 0.6976 0.8848 0.5550; 0.4210 0.2605 0.5413; 0.1034 0.9074 0.5276; 0.6624 0.4318 0.5208; 0.0183 0.5564 0.5091; 0.4035 0.9575 0.4892; 0.7602 0.0810 0.4773; 0.3194 0.6062 0.4705; 0.0012 0.2533 0.4570; 0.7242 0.6282 0.4433; 0.4072 0.2756 0.4302; 0.9657 0.8004 0.4235; 0.3230 0.9249 0.4120; 0.7040 0.3285 0.3910; 0.0662 0.4478 0.3798; 0.6218 0.9764 0.3731; 0.3073 0.6203 0.3601; 0.0286 0.9989 0.3463; 0.7148 0.6452 0.3326; 0.2693 0.1711 0.3254; 0.6280 0.2830 0.3136; 0.0174 0.6942 0.2942; 0.3698 0.8238 0.2835; 0.9239 0.3498 0.2770; 0.6002 0.9936 0.2533; 0.3327 0.3564 0.2450; 0.0329 0.0223 0.2340; 0.5664 0.5360 0.2304; 0.9453 0.6665 0.2168", "La": "0.7148 0.2949 0.7593", "Hf": "0.2022 0.8258 0.7529; 0.1680 0.3805 0.7375; 0.7041 0.8327 0.7326; 0.5227 0.2037 0.6574; 0.0386 0.6534 0.6467; 0.4716 0.7547 0.6429; 0.9930 0.2034 0.6356; 0.8177 0.5729 0.5583; 0.3424 0.0218 0.5511; 0.7762 0.1233 0.5452; 0.3013 0.5721 0.5367; 0.1224 0.9419 0.4610; 0.6469 0.3888 0.4531; 0.0790 0.4928 0.4476; 0.6035 0.9396 0.4397; 0.4251 0.3101 0.3641; 0.9502 0.7594 0.3557; 0.3876 0.8562 0.3495; 0.9055 0.3127 0.3422; 0.2478 0.1283 0.2617; 0.7377 0.6780 0.2612; 0.6868 0.2374 0.2527; 0.2007 0.6807 0.2444"}}, "run_times": ["a crystal's r²SCAN+rVV10 relaxation in VASP, with steps from PET-MAD (12 atoms): 473 s on 16 vCPUs (AMD EPYC).", "a search of the faces with the learned potential PET-MAD, 2 runs (72 atoms): 205 to 261 s each on 16 vCPUs (AMD EPYC).", "a film's r²SCAN+rVV10 relaxation in VASP, with steps from PET-MAD, 12 runs (72 atoms): 733 to 2,972 s each on 16 vCPUs (AMD EPYC, Intel Xeon).", "a search of the dopants' sites with the learned potential PET-MAD, 12 runs (72 atoms): 151 to 361 s each on 32 vCPUs (AMD EPYC, Intel Xeon).", "a search of the dopants' sites with the learned potential PET-MAD, 5 runs (72 atoms): 23 to 49 s each on 8 vCPUs (AMD EPYC).", "a film's single points in VASP, in r²SCAN+rVV10, r²SCAN, PBEsol and the LDA, with Bader's charges by critic2, 4 runs (72 atoms): 1,076 to 2,163 s each on 16 vCPUs (AMD EPYC, Intel Xeon).", "a film's one-shot HSE06 single point in VASP, after one in r²SCAN+rVV10, 4 runs (72 atoms): 1,016 to 1,800 s each on 32 vCPUs (AMD EPYC, Intel Xeon).", "a crystal's single points in VASP, in r²SCAN+rVV10, r²SCAN, PBEsol and the LDA, with Bader's charges by critic2, 2 runs (5 to 12 atoms): 186 to 213 s each on 8 vCPUs (AMD EPYC).", "a crystal's one-shot HSE06 single point in VASP, after one in r²SCAN+rVV10, 3 runs (5 to 12 atoms): 135 to 283 s each on 8 vCPUs (AMD EPYC).", "a crystal's r²SCAN+rVV10 relaxation in VASP, with steps from PET-MAD (5 atoms): 461 s on 8 vCPUs (AMD EPYC).", "a crystal's single points in VASP, in r²SCAN+rVV10, r²SCAN, PBEsol and the LDA, with Bader's charges by critic2 (12 atoms): 176 s on 16 vCPUs (AMD EPYC).", "a molecule's r²SCAN+rVV10 relaxation in VASP, and its single points in the other functionals, 2 runs (2 to 3 atoms): 457 to 496 s each on 16 vCPUs (AMD EPYC)."]}